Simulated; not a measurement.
{"formula": "Co2ZnGe", "space_group": "Fm-3m", "property": "magnetic ground state among collinear orders", "method": {"name": "r²SCAN", "program": "dft", "known_error": "On metals of V to Ni other than oxides and halides in our tests, it told rightly whether a magnet has a net moment or is an antiferromagnet in 82 of 96, made strong magnets' net moments 14% too large on average, and gave moments to 13 of 22 that have no magnetic order."}, "notes": ["The moments are spins alone, and a site's is that within a sphere whose radius is about 0.4 of its atom's shortest bond.", "r²SCAN puts the magnetic metals Cr, Fe and Co too low in energy beside many of their compounds, so one that has been made can seem unstable, most of all where that element is among its competing phases.", "r²SCAN can give a metal moments that are too large, or that the real one lacks, and can choose the wrong order."], "caution": "Some of these results are doubtful; see the notes after them.", "values": {"magnetic_order": "antiferromagnetic", "kind_of_order_is_decided_in_this_method": true, "net_moment_μB_per_formula_unit": 0.0, "site_moments_μB": {"Co": [0.76, -0.76]}, "list_of_orders": [{"order": "the ground state's order (spins opposed in 1/3 of the Co–Co pairs at 2.84 Å)", "energy_meV_per_magnetic_atom": -27}, {"order": "spins opposed in 2/3 of the Co–Co pairs at 2.84 Å", "energy_meV_per_magnetic_atom": -8.3}, {"order": "parallel spins", "energy_meV_per_magnetic_atom": 0}, {"order": "spins opposed in half of the Co–Co pairs at 2.84 Å", "energy_meV_per_magnetic_atom": 30}]}, "structure": {"cell": {"a": 5.691}, "sites": [["Co", "8c", 0.25, 0.25, 0.25], ["Zn", "4a", 0, 0, 0], ["Ge", "4b", 0.5, 0.5, 0.5]], "relaxed_in": "r²SCAN", "starting_structure": "a calculated one from the Materials Project"}, "ground_state": {"method": "r²SCAN", "program": "dft", "energy_above_hull_meV_per_atom": 50}, "notes_on_the_results": {"notes": ["By their coarse meshes of k-points, the list's energies can be several meV off.", "Spins are opposed in 1/3 of the Co–Co pairs at 2.85 Å and in 2/3 at 4.02 Å. The spins form alternating (100) layers, 2.8 Å apart.", "This is the lowest state found from seven collinear starts. The list's distances and energies, per Co, are from rougher runs with fewer k-points, on the structure relaxed from parallel spins. With the two compared states relaxed and with the full k-points, this state lies 33 meV per Co below parallel spins. The list leaves out the state without moments, which lies at +39.", "In its magnetic order, a distortion strains the crystal by up to 2.1%, which is averaged out in the structure that is given."]}}